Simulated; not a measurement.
{"formula": "C5H9N2O8Y", "space_group": "C222_1", "property": "large polarons", "method": {"name": "r²SCAN+rVV10, by Fröhlich's model and Feynman's solution of it, from the band masses, the Born charges and the vibrations at Γ, with the response to a field in r²SCAN", "program": "dft", "known_error": "In our tests on six simple semiconductors and halides, the electrons' coupling lay within 20% of the value that follows from measurements in five (listed by Devreese, arXiv:cond-mat/0004497) and was half of it in CuCl (whose measured phonon we took from memory), and holes, edges of d or f bands and compounds of Pb, Bi or Po weren't tested."}, "notes": ["Masses are in electron masses, at the polar phonons' energy from each band edge, and α is the Fröhlich coupling. The model leaves out short-range forces, which can trap a carrier whatever its α.", "Here k is in the reciprocal vectors of the cell that is given.", "The remaining notes are on the crystal's structure and ground state.", "The gap in r²SCAN+rVV10 is typically 20 to 30% too narrow, by our tests."], "caution": "Some of these results are doubtful; see the notes after them.", "structure": {"cell": {"a": 6.623, "b": 18.414, "c": 8.37}, "sites": [["N", "8c", 0.1401, 0.0604, 0.3333], ["H", "4a", 0.2567, 0, 0], ["H", "4b", 0, 0.1524, 0.25], ["H", "4b", 0, 0.8132, 0.25], ["H", "8c", 0.1586, 0.0054, 0.3275], ["H", "8c", 0.1954, 0.2101, 0.0503], ["H", "8c", 0.237, 0.0911, 0.3996], ["Y", "4b", 0, 0.3568, 0.25], ["C", "4a", 0.4234, 0, 0], ["C", "4b", 0, 0.0933, 0.25], ["C", "4b", 0, 0.873, 0.25], ["C", "8c", 0.2297, 0.2565, 0.971], ["O", "8c", 0.0141, 0.4495, 0.0699], ["O", "8c", 0.1651, 0.0951, 0.7738], ["O", "8c", 0.1748, 0.3183, 0.0161], ["O", "8c", 0.1787, 0.2559, 0.3426]], "relaxed_in": "r²SCAN+rVV10", "starting_structure": "a measured one from the Crystallography Open Database"}, "values": {"electron_frohlich_coupling": null, "electron_polaron_binding_meV": null, "electron_polaron_mass_m_e": null, "hole_frohlich_coupling": 10.9, "hole_polaron_binding_meV": null, "hole_polaron_mass_m_e": null, "mean_longitudinal_polar_phonon_meV": 46}, "ground_state": {"method": "r²SCAN+rVV10", "program": "dft", "energy_above_hull_meV_per_atom": 124, "magnetic_order": "none"}, "notes_on_the_results": {"notes": ["ε∞ is 2.48 and ε₀ is 5.98, and 1/ε∞ − 1/ε₀, as a mean over directions, is 0.236. The longitudinal polar modes that screen most lie between 21 and 206 meV. One mean stands for them only roughly.", "Electrons, at the zone-boundary point k = (0.5, 0.5, 0): the conductivity mass is 6.0, and α uses ⟨√m⟩² = 7.9, over 2 bands. Summed over the polar modes, α is 12.10, and with a mean phonon of 47 meV the length √(ħ/2mω) is 3.2 Å. The polaron is bound by 866 meV, and its mass is 4800. With the band's anisotropy, the coupling adds to the polaron's mass, to first order, as α = 18.06 would in a round band. The bands' mixing, which is left out, would make the polaron heavier. By direction and band, the masses run from about 1.7 to 300 or more, so one mass stands for them only roughly. The polaron's binding and mass are unsure, since so strongly coupled a carrier may well trap itself and hop, which a large polaron's model doesn't describe. None of these numbers for the electrons counts as a value, since in some directions their band turns back short of the energy at which its mass is fitted, so that the fitted masses jump from one direction to the next.", "Holes, at Γ: the conductivity mass is 5.8, and α uses ⟨√m⟩² = 6.0. Summed over the polar modes, α is 10.85, and with a mean phonon of 46 meV the length √(ħ/2mω) is 3.7 Å. The polaron is bound by 705 meV, and its mass is 1800. With the band's anisotropy, the coupling adds to the polaron's mass, to first order, as α = 15.81 would in a round band. By direction and band, the masses run from about 1.7 to 25 or more, so one mass stands for them only roughly. The polaron's binding and mass count as no value, since so strongly coupled a carrier may well trap itself and hop, which a large polaron's model doesn't describe. Many carriers would lie further from the edge than the band was followed, so the conductivity mass and the polaron's mass are rough.", "Each band within 0.12 eV of an edge is calculated out to 0.4 Å⁻¹ from it, and interpolated smoothly between the calculated directions. The conductivity mass is from the carriers' mean squared speed in those bands, by Boltzmann's weights. Their kT is set to two fifths of the phonons' energy, so that a parabolic band's current would be carried at that energy.", "For the coupling and the range of masses, a band is taken as a parabola in each direction, which understates α and the polaron's mass where it flattens further out. Where it doesn't reach the phonons' energy, the parabola is fitted where it comes nearest to that, and is rough. In the coupling, a split-off band counts by its Boltzmann factor at 300 K, or is left out if it's over 0.04 eV away and flat in some direction. A polaron's mass is the conductivity mass times the factor that Feynman's whole solution gives for the ellipsoid that best fits its band.", "The lowest vibration at Γ, at 33 cm⁻¹, is too near zero to tell whether the crystal would distort.", "The stiffness against its softest strain is too small, or too uncertain, to tell whether the structure is mechanically stable."]}, "run_times": {"this_property": ["r²SCAN+rVV10 finite-difference Γ-point phonons with their ground state (50 atoms, 24 k-points): 11 min on 16 vCPUs (Intel Xeon).", "r²SCAN DFPT permittivity and Born charges with their ground state (50 atoms, 24 k-points, further k-points of its own for the field's response): 29 s on 16 vCPUs (Intel Xeon).", "r²SCAN+rVV10 single point with band energies, 2 runs (50 atoms, 24 k-points): 31 s (bands at 56 k-points) and 47 s (bands at 91 k-points) on 16 vCPUs (Intel Xeon).", "Together these used 3.3 vCPU-hours."]}}